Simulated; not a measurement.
{"formula": "Y4Pd3Ga", "space_group": "Pmm2", "property": "orbital make-up of the electronic states", "method": {"name": "r²SCAN, with Löwdin's projections of the states", "program": "our DFT code", "known_error": "In our tests on 61 crystals, our DFT code and VASP agreed within 0.05 eV on a centre and 1 point on a share nine times in ten, but another choice of orbitals often changes a share by 10 to 60% of itself, and typically moves a centre by 0.1 eV, or by 0.3 for an early metal's d and 0.7 for a metal's p."}, "notes": ["Our DFT code projects the states on free atoms' orbitals, made orthogonal by Löwdin's method, and our own script averages over energy, so counts and shares are approximate.", "A shell's centre is the mean energy of the middle 80% of its filled states, over all its element's atoms, and its marks are the means around their 10% and 90% points. Its count includes its share of the bonds, so a formally empty shell has one too.", "Energies are from the Fermi level, and states are counted down to −12 eV, or −17 for Y 4d, Ga 4s and Ga 4p. A shell may have gaps between its marks, so its centre is a mean and needn't be a level. Weight in a distant band can pull a mark far out, and the centre too.", "Densities of states are of both spins, and are converged to about 5%, except beside narrow peaks and in dips. Those at the Fermi level are averaged over about 0.1 eV, so beside a steep edge they take in its tail.", "The rest of the states lies in shells that aren't named, such as most elements' outer s, or in no orbital, as between the atoms. Most metals' empty p shells aren't projected on, so their neighbours' counts and shares take in part of that weight.", "The d shell of Y is wide enough to take in part of the neighbours' states, so its weight in the filled states and at the Fermi level can be too high."], "values": {"filled_shells": {"Y 4d": {"electrons_per_atom": 1.9, "centre_eV": -2.13, "lower_mark_eV": -4.5, "upper_mark_eV": -0.3}, "Pd 4d": {"electrons_per_atom": 9.3, "centre_eV": -3.47, "lower_mark_eV": -4.3, "upper_mark_eV": -2.5}, "Ga 4s": {"electrons_per_atom": 1.2, "centre_eV": -6.36, "lower_mark_eV": -7.4, "upper_mark_eV": -2.6}, "Ga 4p": {"electrons_per_atom": 2.5, "centre_eV": -1.89, "lower_mark_eV": -4.0, "upper_mark_eV": -0.4}}, "states_at_the_fermi_level_per_eV_per_atom": 0.64, "mean_states_per_eV_per_atom_in_ranges_from_the_fermi_level": {"−1.5 to 0 eV": 0.54, "−0.3 to 0 eV": 0.54, "0 to 0.3 eV": 0.79, "0 to 1.5 eV": 0.83}, "shares_at_the_fermi_level_percent": {"Y 4d": 64, "Ga 4p": 11, "Pd 4d": 6, "the rest": 20}, "states_at_the_fermi_level_per_eV_per_atom_of_its_element": {"Y 4d": 0.81, "Pd 4d": 0.094, "Ga 4s": 0.022, "Ga 4p": 0.54}}, "structure": {"cell": {"a": 3.772, "b": 4.491, "c": 10.718}, "sites": [["Y", "1a", 0, 0, 0], ["Y", "1b", 0, 0.5, 0.2845], ["Y", "1c", 0.5, 0, 0.503], ["Y", "1d", 0.5, 0.5, 0.7738], ["Pd", "1a", 0, 0, 0.7224], ["Pd", "1b", 0, 0.5, 0.5553], ["Pd", "1c", 0.5, 0, 0.2183], ["Ga", "1d", 0.5, 0.5, 0.0605]], "relaxed_in": "r²SCAN", "starting_structure": "a calculated one from the Alexandria database"}, "ground_state": {"method": "r²SCAN", "program": "our DFT code", "energy_above_hull_meV_per_atom": 20, "magnetic_order": "none"}, "notes_on_the_results": {"notes": ["Within 1.5 eV of the Fermi level the density of states, per eV and atom and averaged over about 0.1 eV, is highest (0.99) at +1.30 eV. Within 1.5 eV of the Fermi level it is lowest (0.33) at the lower end of that range."]}, "run_times": {"this_property": ["Our DFT code, r²SCAN single point with density of states (8 atoms, 320 k-points, 1,530-point k-mesh for the density of states): 56 s on 16 vCPUs (AMD EPYC)."]}}